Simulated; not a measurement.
{"formula": "ThNi2B2C", "space_group": "I4/mmm", "property": "optical response and colour of a metal", "method": {"name": "r²SCAN", "program": "dft", "known_error": "In our tests on 21 metals, its reflectance near 633 nm missed the measured one by 4 percentage points in the median, but by 19 to 28 in copper, TiN and AuAl₂, and in an earlier test by 38 in VN."}, "notes": ["The spectrum is that of independent particles, without local fields or spin–orbit coupling. The free electrons' damping isn't calculated, but taken as 0.1 eV. The transitions between bands are smeared by 0.1 eV, and their lifetimes, which would smooth peaks and dips, are left out.", "A reflectance is a flat surface's at normal incidence, and the colour is that of its mirror reflection in daylight. They and ε are means over polarisations. The film is free-standing and has that mean ε, and the sunlight is AM1.5G. The sphere is far smaller than the wavelength, and a value for a range is a mean over photon energy.", "The lowest plasmon is taken as the first energy at which ε₁ rises through zero with an ε₂ under 2, or under 5 if that zero is sharp. The strongest peak of energy loss can lie far higher. Over 8 eV ε₁ often grazes zero, so the plasmon can be many eV wide, and another zero could have counted. Its energy hasn't been tested against measurement."], "values": {"unscreened_plasma_energy_of_free_electrons_eV": 5.24, "least_unscreened_plasma_energy_over_polarisations_eV": 4.8, "polarisation_of_plasmon_and_onset": "across c", "lowest_plasmon_eV": 16.88, "interband_onset_eV": null, "reflectance_percent": {"450 nm": 49, "550 nm": 53, "633 nm": 50, "650 nm": 49}, "permittivity_at_633_nm": {"ε1": 2.3, "ε2": 22}, "interband_ε2": {"0.5 eV": 17, "0.75 eV": 11, "1 eV": 8.6, "1.25 eV": 11, "1.5 eV": 22, "2 eV": 22, "3 eV": 9.4, "5 eV": 6.5}, "colour_CIELAB": {"L*": 77, "a*": -3, "b*": 2, "C*": 4}, "sunlight_absorbed_by_an_opaque_piece_percent": 44, "daylight_through_a_10_nm_film_percent": 22, "width_of_hyperbolic_range_eV": 0.07, "absorption_of_a_small_sphere_in_water_um2_per_um3": {"400 to 700 nm": 18, "700 to 1350 nm": 8.2}, "mean_interband_ε2_from_800_to_2500_nm": 12}, "structure": {"cell": {"a": 3.69, "c": 10.083}, "sites": [["Th", "2a", 0, 0, 0], ["Ni", "4d", 0, 0.5, 0.25], ["B", "4e", 0, 0, 0.3504], ["C", "2b", 0, 0, 0.5]], "relaxed_in": "r²SCAN", "starting_structure": "a calculated one from the Materials Project"}, "ground_state": {"method": "r²SCAN", "program": "dft", "energy_above_hull_meV_per_atom": 0, "magnetic_order": "none"}, "notes_on_the_results": {"notes": ["The free electrons' plasma energy is 5.24 eV (5.5 across c and 4.8 along c). The plasmon is given for light polarised across c, where the crystal conducts best. That polarisation's ε₁ first rises through zero at 1.45 eV, but with an ε₂ of 11 that is too damped to count as a plasmon. The lowest zero that is sharp, or has little loss, is the plasmon at 16.88 eV.", "Up to 8 eV, the mean ε₂ of the transitions between bands has local peaks of 23 at 1.6 eV and 8.0 at 6.2 eV. For light polarised across c, the ε₂ of the transitions between bands is already over 1 at 0.3 eV, the lowest energy that is looked at, so no onset is given. A clear window, in which it stays under 1 just above the plasmon, is looked for only where the plasmon lies under 5 eV.", "At 633 nm, by axis, ε is 2.6 + 13i across c and 1.7 + 40i along c. Depending on the polarisation, it reflects 43% across c and 64% along c, a contrast of 20 points by the unrounded values.", "Between 0.5 and 5 eV, a small sphere of it in water absorbs with its most prominent peak at 3.92 eV, where its cross-section for each volume is 50 μm² per μm³ and ε is −2.5 + 4.6i for the polarisation that absorbs most. The sphere's plasmon needs ε₁ near −3.5 and a small ε₂.", "From 1.12 eV to 1.19 eV the crystal is hyperbolic: ε₁ is negative for one polarisation and positive for another, and in both larger in size than ε₂. The loss matters least at 1.17 eV, where ε is −10 + 8.9i across c and 18 + 16i along c. Its lower end is set by the positive ε₁, and just beyond it ε is 14 + 14i along c. Its upper end is set by the negative ε₁, and just beyond it ε is −8.7 + 8.9i across c."]}, "run_times": {"this_property": ["r²SCAN single point with independent-particle optics (6 atoms, 864 k-points, 46 empty bands): 5.1 min on 4 vCPUs (AMD EPYC)."]}}